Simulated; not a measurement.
{"formula": "C16H16N2O4Se", "space_group": "C2/c", "property": "refractive index and optical absorption", "method": {"name": "r²SCAN+rVV10 by independent particles, moved to HSE06's gap, without excitons, local fields, phonons or spin–orbit coupling", "program": "dft", "known_error": "In our tests on 54 crystals with direct gaps over 1.2 eV, it missed the refractive index measured below the gap by 3% on average, while Abbe numbers were about a quarter too high, and absorption near the edge was often only half the measured."}, "notes": ["Local fields would lower the index and the absorption most for light polarised perpendicular to its chains.", "The onsets share the error of HSE06's gap. In our tests on 150 semiconductors to which it gave 1 to 4 eV, HSE06 missed the measured gap by 0.3 eV on average, and was up to about 1 eV too narrow in ionic ones.", "Coordinates of k are in the reciprocal axes of the conventional cell.", "The remaining notes are on the crystal's structure and ground state.", "The gap in r²SCAN+rVV10 is typically 20 to 30% too narrow, by our tests."], "structure": {"cell": {"a": 15.914, "b": 10.228, "c": 9.048, "beta": 93.73}, "sites": [["C", "8f", 0.0218, 0.0459, 0.4655], ["C", "8f", 0.0729, 0.4409, 0.6694], ["C", "8f", 0.0869, 0.0202, 0.364], ["C", "8f", 0.114, 0.1059, 0.8291], ["C", "8f", 0.1242, 0.1254, 0.2937], ["C", "8f", 0.1336, 0.5007, 0.0668], ["C", "8f", 0.174, 0.1204, 0.7269], ["C", "8f", 0.184, 0.1019, 0.1925], ["H", "8f", 0.0083, 0.1488, 0.4824], ["H", "8f", 0.0338, 0.3691, 0.6073], ["H", "8f", 0.09, 0.1921, 0.8816], ["H", "8f", 0.1079, 0.392, 0.7613], ["H", "8f", 0.1066, 0.225, 0.3182], ["H", "8f", 0.1953, 0.2162, 0.6938], ["H", "8f", 0.2124, 0.1812, 0.1337], ["H", "8f", 0.2295, 0.4503, 0.4482], ["O", "8f", 0.1331, 0.3854, 0.0299], ["O", "8f", 0.1865, 0.4113, 0.5242], ["N", "8f", 0.2087, 0.0187, 0.6599], ["Se", "4e", 0, 0.4277, 0.25]], "relaxed_in": "r²SCAN+rVV10", "starting_structure": "a measured one from the Crystallography Open Database"}, "values": {"refractive_index_at_long_wavelengths": 1.85, "electronic_permittivity": 3.4, "refractive_index_at_589_nm": 1.93, "refractive_index_at_589_nm_by_polarisation": {"at 46° from c": 1.57, "along b": 1.9, "at 43° from a": 2.27}, "birefringence_at_long_wavelengths": 0.555, "birefringence_at_589_nm": 0.703, "abbe_number": 10, "onset_of_direct_absorption_at_1_per_μm_eV": 3.29, "onset_above_band_gap_eV": 0.53, "onset_of_direct_absorption_at_10_per_μm_eV": 3.32, "direct_absorption_at_589_nm_per_μm": 0, "efficiency_of_an_ideal_solar_cell_0.5_μm_thick_by_direct_absorption_percent": 2.8}, "ground_state": {"method": "r²SCAN+rVV10", "program": "dft", "energy_above_hull_meV_per_atom": 200, "magnetic_order": "none"}, "notes_on_the_results": {"notes": ["Every transition is moved up by 0.86 eV, which makes the least direct gap 2.76 eV, as in HSE06. That is also its band gap.", "The transition across r²SCAN+rVV10's least direct gap, at the zone-boundary point k = (1, 0, 0), is forbidden or nearly so: its Kane energy 2|p|²/m is under 0.01 eV. The first transition at that point whose mean Kane energy is 1 eV or more lies 0.58 eV higher.", "Direct absorption that is under 1 per μm, but can still matter in a thick piece, begins at the least direct gap of 2.76 eV.", "Some polarisation reaches 1 per μm at 3.13 eV, and at 4.18 eV all of them do, a spread of 1.06 eV. The first polarisation lies at 19° from a and the last along b, 90° apart. In between, the strongest absorption falls back to 0.01 per μm, at 3.25 eV.", "Up to 10 eV, the mean ε₂, smoothed by 0.1 eV, has peaks of 3.3 at 3.4 eV, 2.6 at 4.4 eV, 2.2 at 6.3 eV and 3.2 at 8.2 eV.", "Sunlight (AM1.5G) offers 3.4 mA/cm² above the band gap of 2.76 eV, of which a film 500 nm thick on a mirror, with no reflection at its front, absorbs 1.3. With only the radiative loss of a perfect absorber with that gap, a film's efficiency would be 2.8%.", "The remaining notes are on the crystal's structure and ground state.", "Its volume ends 7% smaller than in the measured structure from which it began. The calculation leaves out thermal and zero-point expansion."]}, "run_times": {"this_property": ["HSE06 single point with band energies (78 atoms, 18 k-points, bands at 4 k-points): 80 s on 32 vCPUs (Intel Xeon).", "r²SCAN+rVV10 single point with independent-particle optics (78 atoms, 24 k-points, 12-point k-mesh for the optics, 312 bands, k·p interpolation between the k-points): 61 s on 16 vCPUs (Intel Xeon).", "r²SCAN+rVV10 single point with independent-particle optics (78 atoms, 24 k-points, 1 k-point for the optics, 100 empty bands): 45 s on 16 vCPUs (Intel Xeon).", "Together these used 71 vCPU-minutes."]}}